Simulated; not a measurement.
{"formula": "NaLuPo2", "space_group": "R-3m", "property": "electric field gradients and quadrupole couplings", "method": {"name": "r²SCAN+rVV10", "program": "dft", "known_error": "In our tests on 74 crystals, 83 quadrupole couplings of various elements lay typically 10% from the measured ones, and within 25% four times in five, though small ones can be far off."}, "notes": ["The gradients are for atoms at rest. Vzz is the tensor's principal value of largest size. A coupling is the size of eQVzz/h, for the isotope's tabulated quadrupole moment Q (Stone, IAEA, INDC(NDS)-0833, 2021).", "Spin–orbit coupling is left out, which can move the gradients at and beside Lu and Po. In our tests it moved some heavy elements' by next to nothing, and Bi's in Bi₂Se₃ by over half.", "We haven't compared a gradient at Po with measurement, so the known error doesn't cover it.", "The remaining notes are on the crystal's structure and ground state.", "Nearly all the compounds of Po from which the hull is built are copies of like elements' compounds, so a missing competing phase is likelier than usual.", "Without spin–orbit coupling, the gap in r²SCAN+rVV10 of a compound of Pb, Bi or Po can be far wider than the real one, as it is in PbTe and Bi₂Te₃.", "With spin–orbit coupling a gap in r²SCAN+rVV10 is usually too narrow, so it needn't be nearer the real one than the gap without."], "values": {"sites": {"Na": {"Vzz_1e21_V_per_m2": -0.063, "asymmetry": 0.0, "Vzz_axis": "along c", "isotope": "23Na", "quadrupole_coupling_size_MHz": 0.157, "highest_NQR_line_MHz": 0.079}, "Lu": {"Vzz_1e21_V_per_m2": -1.26, "asymmetry": 0.0, "isotope": "175Lu", "quadrupole_coupling_size_MHz": 106, "highest_NQR_line_MHz": 22.8}, "Po": {"Vzz_1e21_V_per_m2": -0.24, "asymmetry": 0.0}}}, "structure": {"cell": {"a": 4.433, "c": 22.802}, "sites": [["Na", "3a", 0, 0, 0], ["Lu", "3b", 0, 0, 0.5], ["Po", "6c", 0, 0, 0.2444]], "relaxed_in": "r²SCAN+rVV10", "starting_structure": "a guess, made by putting other elements into another crystal's structure, with its cell estimated from like compounds, by learned potentials and a fit to DFT's volumes"}, "ground_state": {"method": "r²SCAN+rVV10", "program": "dft", "energy_above_hull_meV_per_atom": 0, "magnetic_order": "none"}, "run_times": {"this_property": ["r²SCAN+rVV10 single point with electric field gradients (4 atoms, 338 k-points): 23 s on 4 vCPUs (Intel Xeon)."]}}